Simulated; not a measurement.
{"formula": "Sr2Pd4Al5", "space_group": "Pnma", "property": "orbital make-up of the electronic states", "method": {"name": "r²SCAN, with Löwdin's projections of the states", "program": "our DFT code", "known_error": "In our tests on 61 crystals, our DFT code and VASP agreed within 0.05 eV on a centre and 1 point on a share nine times in ten, but another choice of orbitals often changes a share by 10 to 60% of itself, and typically moves a centre by 0.1 eV, or by 0.3 for an early metal's d and 0.7 for a metal's p."}, "notes": ["Our DFT code projects the states on free atoms' orbitals, made orthogonal by Löwdin's method, and our own script averages over energy, so counts and shares are approximate.", "A shell's centre is the mean energy of the middle 80% of its filled states, over all its element's atoms, and its marks are the means around their 10% and 90% points. Its count includes its share of the bonds, so a formally empty shell has one too.", "Energies are from the Fermi level, and states are counted down to −12 eV, or −17 for Al 3p. A shell may have gaps between its marks, so its centre is a mean and needn't be a level. Weight in a distant band can pull a mark far out, and the centre too.", "Densities of states are of both spins, and are converged to about 5%, except beside narrow peaks and in dips. Those at the Fermi level are averaged over about 0.1 eV, so beside a steep edge they take in its tail.", "The rest of the states lies in shells that aren't named, such as most elements' outer s, or in no orbital, as between the atoms. Most metals' empty p shells aren't projected on, so their neighbours' counts and shares take in part of that weight.", "The empty d shell of Sr is projected on for the shares, and not for the counts.", "The d shell of Sr is wide enough to take in part of the neighbours' states, so its weight at the Fermi level can be too high."], "values": {"filled_shells": {"Pd 4d": {"electrons_per_atom": 9.4, "centre_eV": -3.7, "lower_mark_eV": -5.1, "upper_mark_eV": -2.4}, "Al 3p": {"electrons_per_atom": 2.3, "centre_eV": -3.2, "lower_mark_eV": -6.8, "upper_mark_eV": -0.5}}, "states_at_the_fermi_level_per_eV_per_atom": 0.33, "mean_states_per_eV_per_atom_in_ranges_from_the_fermi_level": {"−1.5 to 0 eV": 0.37, "−0.3 to 0 eV": 0.34, "0 to 0.3 eV": 0.37, "0 to 1.5 eV": 0.37}, "shares_at_the_fermi_level_percent": {"Al 3p": 45, "Sr 4d": 19, "Pd 4d": 16, "the rest": 20}, "states_at_the_fermi_level_per_eV_per_atom_of_its_element": {"Sr 4d": 0.35, "Pd 4d": 0.15, "Al 3p": 0.33}}, "structure": {"cell": {"a": 18.235, "b": 4.324, "c": 11.009}, "sites": [["Sr", "4c", 0.0071, 0.25, 0.2397], ["Sr", "4c", 0.3076, 0.25, 0.6676], ["Pd", "4c", 0.1372, 0.25, 0.722], ["Pd", "4c", 0.2438, 0.25, 0.9357], ["Pd", "4c", 0.4094, 0.25, 0.9212], ["Pd", "4c", 0.4521, 0.25, 0.5142], ["Al", "4c", 0.0463, 0.25, 0.5426], ["Al", "4c", 0.1009, 0.25, 0.9507], ["Al", "4c", 0.1783, 0.25, 0.4362], ["Al", "4c", 0.326, 0.25, 0.3595], ["Al", "4c", 0.3362, 0.25, 0.1094]], "relaxed_in": "r²SCAN", "starting_structure": "a calculated one from the Materials Project"}, "ground_state": {"method": "r²SCAN", "program": "our DFT code", "energy_above_hull_meV_per_atom": 0, "magnetic_order": "none"}, "notes_on_the_results": {"notes": ["Within 1.5 eV of the Fermi level the density of states, per eV and atom and averaged over about 0.1 eV, is highest (0.48) at +0.40 eV. Within 1.5 eV of the Fermi level it is lowest (0.28) at +1.10 eV."]}, "run_times": {"this_property": ["Our DFT code, r²SCAN single point with density of states, 2 runs (44 atoms, 96 k-points, 360-point k-mesh for the density of states): 5.4 to 8.9 min each on 16 vCPUs.", "Of these, the runs added for the analysis of the shells (methods run: r²SCAN) used 2.4 vCPU-hours.", "Of these, the runs added for the analysis of the Fermi level (methods run: r²SCAN) used 87 vCPU-minutes.", "A calculation may also rest on runs that weren't added for it."]}}